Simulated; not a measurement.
{"formula": "C16H8F2N2O2", "space_group": "P2_1/c", "property": "Bader charges", "method": {"name": "r²SCAN+rVV10, with Bader's analysis of the density", "program": "our DFT code", "known_error": "In our tests on over 100 crystals, our DFT code's and VASP's mean charges of an element differed by 0.01 e in the median, and by about 0.3 e at most, in perchlorates, where our DFT code's match a calculation with all the electrons."}, "notes": ["Sites are numbered by element in the order of the structure's list, and are given only where an element's atoms differ by 0.05 e or more.", "A Bader charge is not an oxidation state: in a salt it's usually smaller, and in an alloy it also counts how the atoms share the space.", "Our own script averages the atoms' charges, and gives any maximum of the density on a bond between two like atoms of a non-metal or metalloid to those atoms."], "caution": "The crystal's structure or ground state is in some doubt; see the notes after the results.", "values": {"mean_charges_e": {"C": 0.3, "H": 0.21, "O": -1.2, "N": -1.33, "F": -0.7}, "charges_of_unlike_sites_e": {"C1": 0.48, "C2": 1.0, "C3": -0.02, "C4": 0.4, "C5": 0.04, "C6": 0.02, "C7": 0.46, "C8": 0.0, "H1": 0.53, "H2": 0.1, "H3": 0.11, "H4": 0.1}, "mean_basin_volumes_Å3": {"C": 9.3, "H": 5.2, "O": 17.3, "N": 13.9, "F": 16.1}}, "structure": {"cell": {"a": 7.912, "b": 6.022, "c": 12.109, "beta": 94.18}, "sites": [["C", "4e", 0.0493, 0.0927, 0.0076], ["C", "4e", 0.0996, 0.1975, 0.1158], ["C", "4e", 0.1979, 0.1089, 0.5883], ["C", "4e", 0.2026, 0.1051, 0.4723], ["C", "4e", 0.2767, 0.5561, 0.1542], ["C", "4e", 0.2851, 0.5633, 0.9191], ["C", "4e", 0.3581, 0.7204, 0.0995], ["C", "4e", 0.3638, 0.7275, 0.9848], ["H", "4e", 0.0817, 0.2037, 0.8433], ["H", "4e", 0.2733, 0.5562, 0.2434], ["H", "4e", 0.2883, 0.5654, 0.8299], ["H", "4e", 0.4306, 0.6383, 0.4474], ["O", "4e", 0.0616, 0.1278, 0.2067], ["N", "4e", 0.117, 0.2133, 0.9259], ["F", "4e", 0.4384, 0.6156, 0.66]], "relaxed_in": "r²SCAN+rVV10", "starting_structure": "a measured one from the Crystallography Open Database"}, "ground_state": {"method": "r²SCAN+rVV10", "program": "our DFT code", "energy_above_hull_meV_per_atom": 291, "magnetic_order": "none"}, "notes_on_the_results": {"notes": ["The remaining notes are on the crystal's structure and ground state.", "Its volume ends 6% smaller than in the measured structure from which it began. The calculation leaves out thermal and zero-point expansion.", "In our tests on crystals of molecules, so narrow a gap in r²SCAN+rVV10 was typically 25 to 40% narrower than HSE06's, which may itself be too narrow."]}, "run_times": {"this_property": ["Our DFT code, r²SCAN+rVV10 single point with Bader charges (60 atoms, 72 k-points): 48 s on 16 vCPUs (Intel Xeon)."]}}